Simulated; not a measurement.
{"formula": "RbK3Pd2P2", "space_group": "Pm", "property": "relaxed structure and formation energy", "method": {"name": "r²SCAN+rVV10", "program": "dft", "known_error": "On compounds with a large volume per atom in our tests, it missed measured formation enthalpies by 0.06 eV per atom and volumes by 1.7% on average. Its competing phases and elements may have used any of our builds. Put on one zero, their energies agreed within 0.13 meV per atom in nine of ten, but about one magnetic run in fifty ended in another state."}, "notes": ["A learned potential took the relaxation's first steps, and DFT finished it. No distortion of lower symmetry was looked for, except any that an order of spins or orbitals brings, so the crystal may be unstable against one.", "The hull is built from a list of measured and predicted phases of these elements, in the same method. Most of those were relaxed by a learned potential and then loosely by DFT, which in a few left the potential's cell as it was.", "In our tests the cohesive energies of 22 transition metals missed by 0.4 eV per atom on average, and a compound carries its elements' errors in proportion.", "The states at the Fermi level are averaged over about 0.1 eV.", "A label such as K1 counts that element's sites, in the structure's order.", "Our list of phases has no other structure of this formula, so none was compared.", "r²SCAN+rVV10 can give a metal moments that are too large, or that the real one lacks, and can choose the wrong order."], "caution": "Some of these results are doubtful; see the notes after them.", "values": {"formation_energy_eV_per_atom": -0.464, "energy_above_hull_meV_per_atom": 4, "cohesive_energy_eV_per_atom": 2.91, "band_gap_eV": 0.0, "states_at_fermi_level_per_eV_per_atom": 0.28, "unenhanced_sommerfeld_coefficient_mJ_per_K2_per_mol_of_atoms": 0.67, "density_g_per_cm3": 3.74, "volume_Å3_per_atom": 26.48, "magnetic_order": "ferromagnetic", "kind_of_order_is_decided_in_this_method": false, "net_moment_μB_per_formula_unit": 1.04, "dimensions_of_bonding": 3, "is_polar": true, "nearest_neighbours_Å": {"Pd–P": 2.33, "K–P": 3.27, "K–K": 3.32, "Rb–K": 3.34}, "neighbours": {"Rb": "7 K at 3.34 to 4.19 Å, 4 P (1 at 3.34, 2 at 3.47 and 1 at 3.49 Å) and 4 Pd (2 at 3.49 and 2 at 3.66 Å)", "K1": "4 P (1 at 3.28, 2 at 3.35 and 1 at 3.48 Å), 3 Rb (1 at 3.34, 1 at 4.02 and 1 at 4.19 Å), 4 Pd (2 at 3.50 and 2 at 3.73 Å) and 4 K at 3.62 Å", "K2": "5 K (3 at 3.32 to 3.62 and 2 at 4.06 to 4.17 Å), 4 P (1 at 3.36, 2 at 3.44 and 1 at 3.51 Å), 4 Pd (2 at 3.47 and 2 at 3.61 Å) and 2 Rb at 3.60 Å", "K3": "4 P (1 at 3.27, 2 at 3.35 and 1 at 3.49 Å), 5 K (3 at 3.32 to 3.62 and 2 at 4.06 to 4.17 Å), 4 Pd (2 at 3.42 and 2 at 3.82 Å) and 2 Rb at 3.61 Å", "Pd": "2 P at 2.33 and 2.34 Å (177° apart), 2 Pd at 2.83 and 2.86 Å, 4 K at 3.42 to 3.61 Å and 2 Rb at 3.49 and 3.66 Å", "P1 and P2": "2 Pd at 2.33 to 2.34 Å (74 to 76° apart), 6 K at 3.27 to 3.51 Å and 2 Rb at 3.34 to 3.49 Å"}, "lowest_mixture_of_other_formulas": [{"formula": "K2PdP", "space_group": "Cmcm", "share_of_atoms": 0.75, "formation_energy_eV_per_atom": -0.476, "structure_is_from": "Alexandria"}, {"formula": "Rb2PdP", "space_group": "Cmcm", "share_of_atoms": 0.25, "formation_energy_eV_per_atom": -0.441, "structure_is_from": "Alexandria"}], "energy_above_that_mixture_meV_per_atom": 4}, "structure": {"cell": {"a": 6.131, "b": 5.691, "c": 6.268, "beta": 104.37}, "sites": [["Rb", "1a", 0, 0, 0], ["K", "1a", 0.3486, 0, 0.666], ["K", "1b", 0.0627, 0.5, 0.3633], ["K", "1b", 0.7201, 0.5, 0.6986], ["Pd", "2c", 0.5313, 0.2515, 0.1894], ["P", "1a", 0.7717, 0, 0.4324], ["P", "1b", 0.2995, 0.5, 0.9337]], "relaxed_in": "r²SCAN+rVV10", "before_relaxation": {"source": "a calculated one from the Open Quantum Materials Database", "space_group": "Pm", "cell": {"a": 6.265, "b": 5.859, "c": 6.313, "beta": 105.37}, "sites": [["Rb", "1a", 0, 0, 0], ["K", "1a", 0.3486, 0, 0.6627], ["K", "1b", 0.0514, 0.5, 0.3613], ["K", "1b", 0.708, 0.5, 0.6988], ["Pd", "2c", 0.5189, 0.2526, 0.1954], ["P", "1a", 0.7689, 0, 0.4234], ["P", "1b", 0.2965, 0.5, 0.9349]]}}, "notes_on_the_results": {"notes": ["The formation energy is relative to bcc Rb, bcc K, fcc Pd (ferromagnetic in r²SCAN+rVV10, unlike the real metal; the moments lower that metal by about 10 meV per Pd atom) and black P (measured enthalpies usually start from red P or else from white P, which lies higher).", "The relaxed crystal is itself among the listed phases, one from OQMD.", "The magnetic order is undecided, since a rougher run with opposed spins, which are slight within the atomic spheres, ended near or below parallel spins and wasn't followed up.", "Its electrons could fill whole bands, but these overlap the next by at least 1.21 eV."]}, "run_times": {"relaxation_and_ground_state": ["The learned potential PET-MAD, first guess at the structure, which DFT may not use (8 atoms): 13 s on 4 vCPUs (AMD EPYC).", "r²SCAN+rVV10 single point, 2 runs (8 atoms): 20 s (40 k-points, spin-polarised) and 22 s (150 k-points, light settings) on 4 vCPUs (Intel Xeon).", "r²SCAN+rVV10 single point, 25 runs (spin-polarised): from 10 s (8 atoms, 144 k-points, light settings) to 76 s (16 atoms, 216 k-points) on 16 vCPUs (Intel Xeon), summing to 10 min.", "r²SCAN+rVV10 relaxation, 3 runs (spin-polarised): from 45 s (16 atoms, 90 k-points, 4 steps) to 70 s (16 atoms, 108 k-points, 5 steps) on 16 vCPUs (Intel Xeon), summing to 2.8 min.", "r²SCAN+rVV10 single point with band energies (8 atoms, 432 k-points, bands at 323 k-points, spin-polarised): 52 s on 16 vCPUs (Intel Xeon).", "Together these used 3.8 vCPU-hours."]}}